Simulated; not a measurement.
{"formula": "Th2Ru2Tl", "space_group": "Cmmm", "property": "Bader charges", "method": {"name": "r²SCAN, with Bader's analysis of the density", "program": "our DFT code", "known_error": "In our tests on over 100 crystals, our DFT code's and VASP's mean charges of an element differed by 0.01 e in the median, and by about 0.3 e at most, in perchlorates, where our DFT code's match a calculation with all the electrons."}, "notes": ["A Bader charge is not an oxidation state: in a salt it's usually smaller, and in an alloy it also counts how the atoms share the space.", "Our own script averages the atoms' charges, and gives any maximum of the density on a bond between two like atoms of a non-metal or metalloid to those atoms.", "Electrons between the atoms, as in an electride, count as an atom's unless the density has a maximum there.", "The values leave out spin–orbit coupling."], "values": {"mean_charges_e": {"Th": 1.46, "Ru": -1.17, "Tl": -0.59}, "mean_basin_volumes_Å3": {"Th": 23.1, "Ru": 21.0, "Tl": 31.5}}, "structure": {"cell": {"a": 3.964, "b": 15.739, "c": 3.837}, "sites": [["Th", "4i", 0, 0.1497, 0], ["Ru", "4j", 0, 0.3237, 0.5], ["Tl", "2c", 0.5, 0, 0.5]], "relaxed_in": "r²SCAN", "starting_structure": "a calculated one from the Alexandria database"}, "ground_state": {"method": "r²SCAN", "program": "our DFT code", "energy_above_hull_meV_per_atom": 0, "magnetic_order": "none"}, "run_times": {"this_property": ["Our DFT code, r²SCAN single point with Bader charges (5 atoms, 800 k-points): 34 s on 4 vCPUs (Intel Xeon)."]}}